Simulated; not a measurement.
{"formula": "LaY3Pt8", "space_group": "P3m1", "property": "relaxed structure and formation energy", "method": {"name": "r²SCAN", "program": "our DFT code", "known_error": "On alloys and other crystals with few anions or none in our tests, it missed measured formation enthalpies by 0.05 eV per atom and volumes by 1.5% on average. Its competing phases and elements may have used any of our builds. Put on one zero, their energies agreed within 0.13 meV per atom in nine of ten, but about one magnetic run in fifty ended in another state."}, "notes": ["A learned potential took the relaxation's first steps, and DFT finished it. No distortion of lower symmetry was looked for, except any that an order of spins or orbitals brings, so the crystal may be unstable against one.", "The values with spin–orbit coupling rest on a further run, with no atom moved. All the others leave it out. In our tests on six compounds, our DFT code and VASP differed by 0.01 eV per atom on average in the coupling's effect on the formation energy.", "The hull is built from a list of measured and predicted phases of these elements, in the same method. Most of those were relaxed by a learned potential and then loosely by DFT, which in a few left the potential's cell as it was.", "In our tests the cohesive energies of 22 transition metals missed by 0.4 eV per atom on average, and a compound carries its elements' errors in proportion.", "The states at the Fermi level are averaged over about 0.1 eV.", "A label such as Y1 counts that element's sites, in the structure's order.", "The formation energy is relative to double hcp La, hcp Y (ferromagnetic in r²SCAN, unlike the real metal; the moments lower that metal by about 40 meV per Y atom) and fcc Pt.", "Our list of phases has no other structure of this formula, so none was compared."], "values": {"formation_energy_eV_per_atom": -1.1, "energy_above_hull_meV_per_atom": 103, "cohesive_energy_eV_per_atom": 6.25, "band_gap_eV": 0.0, "states_at_fermi_level_per_eV_per_atom": 0.49, "unenhanced_sommerfeld_coefficient_mJ_per_K2_per_mol_of_atoms": 1.16, "density_g_per_cm3": 14.24, "volume_Å3_per_atom": 19.11, "magnetic_order": "none", "formation_energy_with_spin_orbit_eV_per_atom": -1.083, "band_gap_with_spin_orbit_eV": 0.0, "states_at_fermi_level_with_spin_orbit_per_eV_per_atom": 0.48, "dimensions_of_bonding": 3, "is_polar": true, "nearest_neighbours_Å": {"Pt–Pt": 2.69, "Y–Pt": 3.13, "La–Pt": 3.19}, "neighbours": {"La": "12 Pt (6 at 3.19, 3 at 3.21 and 3 at 3.25 Å) and 4 Y (1 at 3.33 and 3 at 3.39 Å)", "Y1": "12 Pt (3 at 3.13, 3 at 3.19 and 6 at 3.20 Å), 3 Y at 3.33 Å and 1 La at 3.33 Å", "Y2": "12 Pt (3 at 3.16, 6 at 3.18 and 3 at 3.20 Å) and 4 Y (1 at 3.25 and 3 at 3.33 Å)", "Y3": "12 Pt (6 at 3.16, 3 at 3.21 and 3 at 3.30 Å), 1 Y at 3.25 Å and 3 La at 3.39 Å", "Pt1": "6 Pt (3 at 2.70 and 3 at 2.72 Å) and 6 Y (3 at 3.19 and 3 at 3.20 Å) [icosahedron]", "Pt2": "6 Pt (3 at 2.75 and 3 at 2.77 Å), 3 La at 3.21 Å and 3 Y at 3.21 Å [icosahedron]", "Pt3": "6 Pt at 2.69 to 2.77 Å, 4 Y (1 at 3.16, 2 at 3.20 and 1 at 3.30 Å) and 2 La at 3.19 Å [icosahedron]", "Pt4": "6 Pt (2 at 2.70, 1 at 2.72 and 3 at 2.75 Å), 5 Y (1 at 3.13, 2 at 3.16 and 2 at 3.18 Å) and 1 La at 3.25 Å [icosahedron]"}, "lowest_mixture_of_other_formulas": [{"formula": "YPt2", "space_group": "Cmcm", "share_of_atoms": 0.688, "formation_energy_eV_per_atom": -1.216, "structure_is_from": "our own calculations"}, {"formula": "La7Pt16", "space_group": "I-42m", "share_of_atoms": 0.24, "formation_energy_eV_per_atom": -1.148, "structure_is_by_analogy": true}, {"formula": "LaY2Pt4", "space_group": "Immm", "share_of_atoms": 0.073, "formation_energy_eV_per_atom": -1.265, "structure_is_by_analogy": true}], "energy_above_that_mixture_meV_per_atom": 103}, "structure": {"cell": {"a": 5.453, "c": 8.905}, "sites": [["La", "1a", 0, 0, 0], ["Y", "1a", 0, 0, 0.3745], ["Y", "1b", "1/3", "2/3", 0.4948], ["Y", "1b", "1/3", "2/3", 0.8594], ["Pt", "1c", "2/3", "1/3", 0.4314], ["Pt", "1c", "2/3", "1/3", 0.9322], ["Pt", "3d", 0.4978, 0.5022, 0.1862], ["Pt", "3d", 0.8347, 0.1653, 0.6795]], "relaxed_in": "r²SCAN", "before_relaxation": {"source": "a calculated one from the Alexandria database", "space_group": "P3m1", "cell": {"a": 5.485, "c": 8.966}, "sites": [["La", "1a", 0, 0, 0], ["Y", "1a", 0, 0, 0.3738], ["Y", "1b", "1/3", "2/3", 0.4945], ["Y", "1b", "1/3", "2/3", 0.8601], ["Pt", "1c", "2/3", "1/3", 0.4313], ["Pt", "1c", "2/3", "1/3", 0.9319], ["Pt", "3d", 0.4975, 0.5025, 0.1855], ["Pt", "3d", 0.835, 0.165, 0.6796]]}}, "notes_on_the_results": {"notes": ["The YPt₂ in the mixture lies 45 meV per atom below a measured form, which is in space group Fd-3m (COD 2310882).", "No lower state came from starting with parallel or opposed spins."]}, "run_times": {"relaxation_and_ground_state": ["The learned potential PET-MAD, first guess at the structure, which DFT may not use (12 atoms): 11 s on 4 vCPUs (AMD EPYC).", "Our DFT code, r²SCAN single point, 8 runs (12 atoms): from 19 s (196 k-points, light settings) to 83 s (450 k-points) on 4 vCPUs (Intel Xeon), summing to 6.0 min.", "Our DFT code, r²SCAN single point, 4 runs (24 atoms, spin-polarised, light settings): from 38 s (98 k-points) to 72 s (96 k-points) on 16 vCPUs (Intel Xeon), summing to 3.4 min.", "Our DFT code, r²SCAN relaxation (12 atoms, 240 k-points, 4 steps): 23 s on 16 vCPUs (Intel Xeon).", "Our DFT code, r²SCAN single point with band energies (12 atoms, 243 k-points, bands at 139 k-points): 30 s on 16 vCPUs (Intel Xeon).", "Our DFT code, r²SCAN single point with density of states (12 atoms, 108 k-points, 864-point k-mesh for the density of states): 9 s on 16 vCPUs (AMD EPYC).", "Our DFT code, r²SCAN+SOC single point with density of states (12 atoms, 108 k-points, 864-point k-mesh for the density of states): 48 s on 16 vCPUs (Intel Xeon).", "Together these used 1.8 vCPU-hours."]}}